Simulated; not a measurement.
{"formula": "KCa7Si3O12F3", "space_group": "P31c", "property": "band gap under pressure", "method": {"name": "r²SCAN, from cells of slightly less and more volume with the shape and atoms relaxed, at 0 K", "program": "dft", "known_error": "In our tests of r²SCAN on nine mostly stiff crystals without moments, the gap's dE/d ln V was on average 1.0 eV from the measured one and its dE/dP 7 meV per GPa, though a soft crystal's error per GPa can be many times that."}, "notes": ["The remaining notes are on the crystal's structure and ground state.", "The gap in r²SCAN is typically 20 to 30% too narrow, by our tests."], "values": {"gap_slope_with_pressure_meV_per_GPa": 58.3, "gap_slope_with_log_volume_eV": -5.37, "least_direct_gap_slope_with_log_volume_eV": -5.81, "hydrostatic_bulk_modulus_GPa": 92.1}, "structure": {"cell": {"a": 10.794, "c": 6.606}, "sites": [["K", "2b", "1/3", "2/3", -0.0007], ["Ca", "2a", 0, 0, 0.036], ["Ca", "6c", 0.0616, 0.5179, 0.6381], ["Ca", "6c", 0.1754, 0.8046, 0.316], ["Si", "6c", 0.1529, 0.8158, 0.8391], ["O", "6c", 0.0321, 0.8587, 0.7796], ["O", "6c", 0.0557, 0.3419, 0.9635], ["O", "6c", 0.0738, 0.6704, 0.9761], ["O", "6c", 0.2173, 0.7699, 0.6475], ["F", "6c", 0.1524, 0.5638, 0.3077]], "relaxed_in": "r²SCAN", "starting_structure": "a measured one from the Crystallography Open Database"}, "ground_state": {"method": "r²SCAN", "program": "dft", "energy_above_hull_meV_per_atom": 0, "band_gap_eV": 5.52, "magnetic_order": "none"}, "notes_on_the_results": {"notes": ["With 2% less and more volume (steps of 0.02 in ln V), and the shape and atoms relaxed, the pressure changes by +1.92 and −1.76 GPa, which is a bulk modulus of 92.1 GPa. Each 1% of volume changes a by 0.28% and c by 0.44%.", "The r²SCAN gap changes by +106 meV when squeezed and by −109 meV when stretched, so dE/d ln V is −5.37 eV and dE/dP is 58.3 meV per GPa.", "The least direct gap changes by +115 meV when squeezed and by −118 meV when stretched, so its dE/d ln V is −5.81 eV and its dE/dP is 63.1 meV per GPa."]}, "run_times": {"this_property": ["r²SCAN relaxation in a fixed cell, 5 runs (52 atoms, 81 k-points): from 45 s to 2.0 min (both of those: 5 steps) on 16 vCPUs, summing to 6.5 min.", "r²SCAN single point with band energies, 3 runs (52 atoms, 24 k-points, bands at 30 k-points): 29 to 37 s each on 16 vCPUs, summing to 97 s.", "Together these used 2.2 vCPU-hours."]}}